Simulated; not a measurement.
{"formula": "TbS2", "space_group": "P4/nmm", "property": "band gap", "method": {"name": "HSE06, without phonons or spin–orbit coupling", "program": "our DFT code", "known_error": "In our tests HSE06 closed several narrow gaps, of up to 0.3 eV, and an optical one of 0.75 eV. A zero can also be false where the real crystal has a lower symmetry."}, "notes": ["The calculation keeps the crystal's symmetry, so it could miss a gap that needs orbitals or charges to order, or atoms to pair.", "The remaining notes are on the crystal's structure and ground state.", "A real form can lie above another if it is made at high pressure or temperature. DFT can also misrank two forms, as r²SCAN puts rutile above anatase, and hcp Co above bcc.", "Tb is calculated as trivalent, with its 4f electrons held in the core, so their moment and levels are left out. Its PAW file is pslibrary's, regenerated with an added f projector that was set by agreement with VASP."], "caution": "The crystal's structure or ground state is in some doubt; see the notes after the results.", "values": {"band_gap_eV": 0.0}, "structure": {"origin_choice": 2, "cell": {"a": 3.872, "c": 7.958}, "sites": [["Tb", "2c", 0.25, 0.25, 0.2734], ["S", "2a", 0.75, 0.25, 0], ["S", "2c", 0.25, 0.25, 0.6323]], "relaxed_in": "r²SCAN", "starting_structure": "a calculated one from the Materials Project"}, "ground_state": {"method": "r²SCAN", "program": "our DFT code", "energy_above_hull_meV_per_atom": 73, "band_gap_eV": 0.0, "magnetic_order_without_4f_moments": "none"}, "notes_on_the_results": {"notes": ["The remaining notes are on the crystal's structure and ground state.", "The crystal lies 73 meV per atom above another structure of this formula, one from the Materials Project in space group P2_1/c."]}, "run_times": {"this_property": ["Our DFT code, HSE06 single point with band energies (6 atoms, 128 k-points, bands at 3 k-points): 44 s on 16 vCPUs (AMD EPYC)."]}}